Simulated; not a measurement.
{"fragment": "MoOF4", "formula": "MoOF4", "covered_by": "B*, 26 in the cell, or 23.2 a nm²", "face": "Mo(110)", "about": "Part of a network of reactions for the thermal atomic layer deposition of Mo on itself. The slab was cut from the crystal at rev-vdW-DF2's lattice (a = 3.149 Å), and is 6.7 Å thick, with its lowest 50% of atoms held. In rev-vdW-DF2's tests of this slab with Cl, CO and an adatom, a finer k-mesh than the energies' moved an energy of adsorption by up to 0.03 eV (1.5%), a wider cell (where the site was the same) by 0.02 eV (0.8%), and more held layers by 0.02 eV (0.9%), where the percentages are of those energies' mean size. ", "method": "Plane-wave PAW DFT in our DFT code. rev-vdW-DF2 made the structures and vibrations, from starts that learned potentials proposed, and r²SCAN+rVV10, optB88-vdW and RPBE are single points on those structures. optB88-vdW is close kin to rev-vdW-DF2, so their agreement shows little. RPBE has no dispersion, so it binds large fragments too weakly, to the slab and to each other. A star marks what is adsorbed. Energies are electronic, with no zero-point energy unless they say so. PET-MAD ran with D3 dispersion. The slab is Mo64, with its lowest 32 atoms held, in a cell of 1.12 nm² by 27.5 Å, with a dipole correction. Its k-mesh is 2×2 shifted for structures and 3×3 for energies, which are extrapolated from a Gaussian smearing of 0.2 eV. Each energy had a search for lower electronic states. rev-vdW-DF2's also tested for a magnet, and the other methods have spin only where it found one. In a bond or a structure the slab's atoms are marked (s) and the layer's (l), and z is from the slab's highest atom under the layer alone. Atoms count as bonded within 1.22 times the sum of their covalent radii plus 0.1 Å, and hollows of different stacking aren't told apart. Wavenumbers are with the slab held still, so by the reduced mass the stretch of a bond to one of its atoms is too low, by up to about half where that atom is much the lighter. The layer is held still too, so the stretch of a heavy atom's bond to one of its light atoms can be several times too low. The layer serves as the surface. Its atoms stay near their places in the lowest arrangement found in which all touch the slab, and none of the slab's moves by over about 1.8 Å. Each energy is taken against that layer alone. Whatever the equation names is added to the whole layer. Whether such a layer would form, or last at a process's temperature, isn't tested here.", "the_layer_alone_in_rev-vdW-DF2": {"copies_by_their_bonds": {"B to 3 Mo": 22, "B to 4 Mo": 4}, "contacts_of_bonding_length_between_copies": {"B–B": 40}}, "known_errors": ["Against 9 binding energies of H, O and small molecules on Ru, Rh and Ir, derived from measurements, the mean absolute error was 0.33 eV (29% of the mean size) in rev-vdW-DF2, 0.49 (43%) in r²SCAN+rVV10, 0.33 (29%) in optB88-vdW and 0.29 (25%) in RPBE. In rev-vdW-DF2, all of them were too strong. RPBE's error is mostly that of NH₃ and two alkanes, which it binds too weakly or not at all. In rev-vdW-DF2, 7 differences between them of over 0.2 eV (0.61 on average) were 25% off, and 100% had the right sign. So rev-vdW-DF2 missed our pass mark (0.2 eV and 25%, with differences under 50% off and 85% right in sign). Trends between faces are barely tested. No measured case had a halogen, a precursor or a large ligand, or was on Mo or a compound.", "In all 26 whole reactions that were checked against tabulated enthalpies (of metal halides, carbonyls and RuO₄), all four methods put the way from the gaseous precursor to the film too far uphill, by a mean 1.6 to 1.9 eV a molecule (47% to 57% of the mean size). Their spread doesn't show this error, and how it's shared among the steps is unknown.", "That check is of clean faces. Among spectators only two values were checked, water's binding among O on Ru and CO's barrier to burning among O on Rh (with 0.44 of a layer, against the measured 0.5), and the mean absolute error was 0.18 eV (20% of the mean size) in rev-vdW-DF2, 0.33 (37%) in r²SCAN+rVV10, 0.18 (21%) in optB88-vdW and 0.27 (30%) in RPBE. These are too few for a pass.", "A lower arrangement may exist. A fragment that is no step's reactant has seldom had such a start.", "Of 161 random states and tops on covered faces, a search twice as long from another seed found one lower by over 0.1 eV for 29 (18%), by 1.12 eV at most, and only a higher one for 25. It found one for 1 of the 2 that had none.", "In 14 random cases with no spin in the narrower cells, VASP's r²SCAN+rVV10 gave the saddles' heights over their two ends within 0.008 eV of this program's on average (1.0% of their mean size), and 0.04 eV at worst."], "search": "The learned potential PET-MAD relaxed 112 starts, and then 96 changes to the lowest. The starts brought the free molecule down onto the layer, so a lower form may lie behind a barrier. Another learned potential relaxed the lowest again, with more starts. DFT relaxed 6 of the proposed structures. The given state is from one that was taken from the path of a step.", "reaction": "MoOF4(g) → MoOF4*", "its_energy_eV": {"covered": {"rev-vdW-DF2": -0.58, "r²SCAN+rVV10": -0.78, "optB88-vdW": -0.69, "RPBE": 0.05, "range": "0.83 eV, 158% of their mean size (0.20 eV without RPBE)", "signs": "differ, but only by RPBE's"}, "clean": {"rev-vdW-DF2": -3.61, "r²SCAN+rVV10": -4.19, "optB88-vdW": -3.7, "RPBE": -2.01}}, "rise_from_the_clean_face_eV": {"rev-vdW-DF2": 3.03, "r²SCAN+rVV10": 3.41, "optB88-vdW": 3.01, "RPBE": 2.06, "range": "1.35 eV, 47% of their mean size (0.40 eV without RPBE)", "signs": "agree"}, "in_rev-vdW-DF2": {"bonded": "F to 1 B", "bonded_on_the_clean_face": "Mo to 4 Mo; F to 1 Mo (×3); O to 3 Mo", "bonds_to_the_slab_Å": {"F2–B(l)": [1.44]}, "own_bonds_Å": {"Mo1–F2": 2.2, "Mo1–F3": 1.85, "Mo1–F4": 1.86, "Mo1–F5": 1.86, "Mo1–O6": 1.67}, "bader_charge_e": -0.62, "bader_charges_e": {"Mo1": 2.63, "F2": -0.83, "F3": -0.55, "F4": -0.58, "F5": -0.58, "O6": -0.7}, "work_function_eV": {"the_layer_alone": 5.95, "with_it": 6.08}, "moment_of_the_cell_μB": 0.67, "structure_Å": "Mo1 0.00 0.00 4.85; F2 0.46 0.27 2.72; F3 -0.17 0.22 6.68; F4 1.86 0.11 4.91; F5 -1.18 1.39 4.46; O6 -0.61 -1.53 4.61; B(l) -0.16 0.67 1.48"}, "notes": ["MoOF4* is bound differently on the clean face (Mo to 4 Mo; F to 1 Mo (×3); O to 3 Mo), so the two faces' values are of unlike states."], "doubts": ["Some of these results are doubtful; see the notes after them."], "notes_on_the_results": {"doubts": ["On PET-MAD 55 of 112 starts of MoOF4* on the clean face broke up, so it may split as it lands. Its state is only the lowest that stayed whole."]}, "run_times": ["a search for a fragment's layers with the learned potential PET-MAD (90 atoms): 1,291 s on 16 vCPUs (AMD EPYC).", "anneals by molecular dynamics, and relaxations with a learned potential, and not DFT (90 atoms): 108 s on one shared H100.", "relaxations with a learned potential, and not DFT, 2 runs (90 to 96 atoms): 1 to 20 s each on one shared H100.", "rev-vdW-DF2 relaxation of a slab in our DFT code, 11 runs (90 to 96 atoms): 45 to 652 s each on 16 vCPUs (AMD EPYC, Intel Xeon).", "rev-vdW-DF2 single point on a slab in our DFT code, with a search for lower electronic states, 4 runs (90 to 96 atoms): 60 to 542 s each on 16 vCPUs (AMD EPYC, Intel Xeon).", "a search for a fragment's poses with the learned potential PET-MAD (96 atoms): 598 s on 16 vCPUs (Intel Xeon).", "r²SCAN+rVV10 single point on a slab in our DFT code, with a search for lower electronic states, 2 runs (90 to 96 atoms): 189 to 1,122 s each on 16 vCPUs (AMD EPYC).", "optB88-vdW single point on a slab in our DFT code, with a search for lower electronic states, 2 runs (90 to 96 atoms): 83 to 1,477 s each on 16 vCPUs (Intel Xeon).", "RPBE single point on a slab in our DFT code, with a search for lower electronic states, 2 runs (90 to 96 atoms): 106 to 740 s each on 16 vCPUs (Intel Xeon).", "rev-vdW-DF2 force constants of an adsorbate by finite differences in our DFT code (96 atoms): 2,438 s on 16 vCPUs (Intel Xeon)."]}